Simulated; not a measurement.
{"formula": "ErTc2", "space_group": "P6_3/mmc", "property": "phonon spectrum", "method": {"name": "harmonic phonons by finite displacements in r²SCAN", "program": "Our DFT code for the forces and phonopy 4.13 for the interpolation, with our own scripts for the force constants and sums", "known_error": "In our tests of r²SCAN, 11 of 136 crystals with a measured structure had an imaginary mode, and in 7 crystals whose lowest mode was at 20i to 73i cm⁻¹, VASP's lay within 9 cm⁻¹ of it."}, "notes": ["The force constants are from frozen waves at 4 distinct wavevectors, on a superlattice that is at least 10 Å across.", "The electrons are smeared by 0.15 eV, which weakens any anomaly that comes from the Fermi surface.", "The zone's boundary is listed only where a wave doubles the cell.", "In a metal an imaginary mode can depend on the functional: in our test on a compound without moments, one of about 70i cm⁻¹ in r²SCAN was a real 75 in PBEsol.", "The k-points can move a metal's low modes far: in our tests a denser mesh raised one by half in one metal, and made a large imaginary one real in another.", "The dispersion's lines are in the reciprocal axes of the conventional cell, and run from Γ up to the wave that doubles the primitive cell. A point with * is interpolated, which is least sure for the lowest branches, and can make a real mode imaginary.", "A negative frequency is an imaginary one.", "Our tests of these vibrations against measurement had no crystal with a partly filled 4f shell in the core.", "The remaining notes are on the crystal's structure and ground state.", "Er is calculated as trivalent, with its 4f electrons held in the core, so their moment and levels are left out. Its PAW file is pslibrary's, regenerated with an added f projector that was set by agreement with VASP."], "caution": "Some of these results are doubtful; see the notes after them.", "structure": {"cell": {"a": 5.314, "c": 8.801}, "sites": [["Er", "4f", "1/3", "2/3", 0.0629], ["Tc", "2a", 0, 0, 0], ["Tc", "6h", 0.8285, 0.657, 0.25]], "relaxed_in": "r²SCAN", "starting_structure": "a calculated one from the Materials Project"}, "values": {"has_imaginary_modes": true, "most_imaginary_frequency_cm-1": -61, "most_imaginary_at": "M", "highest_frequency_cm-1": 265, "optical_frequencies_at_gamma_cm-1": [57, 57, 63, 80, 80, 100, 100, 105, 105, 109, 126, 131, 131, 131, 133, 146, 146, 161, 161, 162, 162, 164, 168, 169, 169, 171, 171, 172, 172, 181, 206, 249, 265], "frequencies_at_zone_boundary_cm-1": {"M": [-61, -40, 55, 55, 63, 78, 81, 92, 96, 101, 103, 103, 103, 115, 115, 126, 129, 135, 140, 142, 146, 150, 154, 156, 160, 160, 162, 164, 166, 177, 181, 186, 186, 203, 209, 229], "L": [-23, -23, 67, 67, 72, 72, 82, 82, 101, 101, 103, 103, 109, 109, 122, 122, 135, 135, 140, 140, 154, 154, 158, 158, 160, 160, 164, 164, 171, 171, 177, 177, 190, 190, 222, 222], "A": [27, 27, 27, 27, 84, 84, 92, 92, 92, 92, 120, 120, 120, 120, 120, 120, 128, 128, 157, 157, 157, 157, 164, 164, 164, 164, 172, 172, 172, 172, 172, 172, 186, 186, 255, 255]}, "dispersion_cm-1": {"(ζ, 0, 0)": {"ζ = 0": [0, 0, 0, 57, 57, 63, 80, 80, 100, 100, 105, 105, 109, 126, 131, 131, 131, 133, 146, 146, 161, 161, 162, 162, 164, 168, 169, 169, 171, 171, 172, 172, 181, 206, 249, 265], "ζ = 1/4*": [-18, 12, 24, 60, 68, 74, 76, 77, 86, 103, 107, 109, 116, 119, 121, 122, 127, 142, 143, 145, 146, 151, 156, 160, 161, 162, 163, 167, 174, 174, 175, 180, 181, 205, 231, 252], "ζ = 1/2": [-61, -40, 55, 55, 63, 78, 81, 92, 96, 101, 103, 103, 103, 115, 115, 126, 129, 135, 140, 142, 146, 150, 154, 156, 160, 160, 162, 164, 166, 177, 181, 186, 186, 203, 209, 229]}, "(ζ, ζ, 0)": {"ζ = 0": [0, 0, 0, 57, 57, 63, 80, 80, 100, 100, 105, 105, 109, 126, 131, 131, 131, 133, 146, 146, 161, 161, 162, 162, 164, 168, 169, 169, 171, 171, 172, 172, 181, 206, 249, 265], "ζ = 1/3*": [-49, -49, -35, 73, 73, 80, 91, 91, 94, 94, 96, 96, 102, 107, 107, 115, 139, 139, 146, 148, 155, 155, 159, 159, 160, 160, 167, 167, 169, 169, 170, 190, 190, 190, 202, 220], "ζ = 1/2": [-61, -40, 55, 55, 63, 78, 81, 92, 96, 101, 103, 103, 103, 115, 115, 126, 129, 135, 140, 142, 146, 150, 154, 156, 160, 160, 162, 164, 166, 177, 181, 186, 186, 203, 209, 229]}, "(0, 0, ζ)": {"ζ = 0": [0, 0, 0, 57, 57, 63, 80, 80, 100, 100, 105, 105, 109, 126, 131, 131, 131, 133, 146, 146, 161, 161, 162, 162, 164, 168, 169, 169, 171, 171, 172, 172, 181, 206, 249, 265], "ζ = 1/4*": [10, 10, 45, 46, 46, 86, 86, 95, 98, 98, 109, 110, 110, 122, 125, 128, 128, 132, 148, 148, 163, 163, 163, 163, 167, 167, 169, 170, 170, 170, 172, 172, 178, 202, 250, 262], "ζ = 1/2": [27, 27, 27, 27, 84, 84, 92, 92, 92, 92, 120, 120, 120, 120, 120, 120, 128, 128, 157, 157, 157, 157, 164, 164, 164, 164, 172, 172, 172, 172, 172, 172, 186, 186, 255, 255]}}, "density_of_states": {"bin_width_cm-1": 20, "percent_of_modes": [1, 3, 4, 6, 10, 15, 8, 17, 22, 5, 2, 3, 1, 0], "percent_imaginary": 3.1}, "mean_frequency_cm-1": null, "zero_point_energy_meV_per_atom": null, "vibrational_entropy_J_per_K_mol_atoms": null, "isochoric_heat_capacity_J_per_K_mol_atoms": null}, "ground_state": {"method": "r²SCAN", "program": "our DFT code", "energy_above_hull_meV_per_atom": 0, "magnetic_order_without_4f_moments": "none"}, "notes_on_the_results": {"notes": ["The imaginary modes weren't calculated again with more k-points, although too few can make one where the bands are steep.", "There are imaginary modes at 2 of the 4 wavevectors that were calculated. The lowest calculated mode is 61i cm⁻¹ at M. It has 98% of its kinetic energy on Tc, and moves the atoms mostly perpendicular to c. Tc moves furthest. So the crystal, as calculated, would distort at 0 K, unless zero-point motion prevents it. Heat can make such a structure stable, which harmonic phonons can't show.", "The sums over the modes don't count as values, since they need every mode to be real. With every imaginary mode, which is 3.1% of all, taken as a real one of the same size, the sums over the zone give a mean frequency of 131 cm⁻¹, a zero-point energy of 24.4 meV per atom, and at 298 K an entropy of 39.5 and a heat capacity of 24.0 J/(K·mol of atoms)."]}, "run_times": {"this_property": ["Our DFT code, r²SCAN single point (12 atoms, 600 k-points): 58 s on 4 vCPUs (Intel Xeon).", "Our DFT code, r²SCAN single point, 22 runs: from 68 s (12 atoms, 600 k-points) to 8.3 min (24 atoms, 300 k-points) on 16 vCPUs, summing to 85 min.", "phonopy, phonon spectrum and thermal properties from given force constants (12 atoms): 3 s on 4 vCPUs (AMD EPYC).", "phonopy, phonon density of states from given force constants (12 atoms): 2 s on 4 vCPUs (AMD EPYC).", "phonopy, phonon dispersion from given force constants (12 atoms): 1 s on 4 vCPUs (AMD EPYC).", "Together these used 23 vCPU-hours."]}}